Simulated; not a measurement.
{"formula": "MgVO3", "space_group": "Cmcm", "property": "refractive index and optical absorption", "method": {"name": "r²SCAN+U by independent particles, moved to HSE06's gap, without excitons, local fields, phonons or spin–orbit coupling", "program": "dft", "known_error": "We have no test on magnets, and in our tests on 54 other crystals with direct gaps over 1.2 eV, it missed the refractive index measured below the gap by 3% on average."}, "notes": ["In a magnet one shift for all transitions is crude, and those within an ion's own shell, which colour many such crystals, are missing.", "The onsets share the error of HSE06's gap. In our tests on seven magnetic oxides of Ti or V, HSE06's gap was 0.9 to 2.2 eV wider than the measured one.", "The remaining notes are on the crystal's structure and ground state.", "r²SCAN+U can choose the wrong magnetic order, or give one to a crystal that really has none.", "A U can give moments to a compound with one d electron that really has none, as it does the metal SrVO₃, and VO₂, whose ions really pair."], "caution": "The crystal's structure or ground state is in some doubt; see the notes after the results.", "structure": {"cell": {"a": 5.258, "b": 10.106, "c": 5.228}, "sites": [["Mg", "4c", 0, 0.0744, 0.25], ["V", "4c", 0, 0.4294, 0.25], ["O", "4c", 0, 0.2662, 0.25], ["O", "8e", 0.2623, 0, 0]], "relaxed_in": "r²SCAN+U (U = 1 eV on V)", "starting_structure": "a calculated one from the Materials Project"}, "values": {"refractive_index_at_long_wavelengths": 1.77, "electronic_permittivity": 3.14, "refractive_index_at_589_nm": 1.8, "refractive_index_at_589_nm_by_polarisation": {"along a": 1.71, "along b": 1.91, "along c": 1.79}, "birefringence_at_long_wavelengths": 0.186, "birefringence_at_589_nm": 0.2, "abbe_number": 33, "onset_of_direct_absorption_at_1_per_μm_eV": 4.35, "onset_above_band_gap_eV": 0.14, "onset_of_direct_absorption_at_10_per_μm_eV": 4.53, "direct_absorption_at_589_nm_per_μm": 0, "efficiency_of_an_ideal_solar_cell_0.5_μm_thick_by_direct_absorption_percent": 0.0}, "ground_state": {"method": "r²SCAN+U", "program": "dft", "energy_above_hull_meV_per_atom": 0, "magnetic_order": "antiferromagnetic", "kind_of_order_is_decided_in_this_method": false}, "notes_on_the_results": {"notes": ["Every transition is moved up by 1.71 eV, which makes the least direct gap 4.25 eV, as in HSE06. The band gap in HSE06 is 4.20 eV, and without phonons nothing is absorbed between the two.", "The transition across r²SCAN+U's least direct gap is forbidden or nearly so: its Kane energy 2|p|²/m is under 0.01 eV. No transition at that point up to 3.0 eV higher has a mean Kane energy of 1 eV.", "Some polarisation reaches 1 per μm at 4.34 eV, and at 4.45 eV all of them do, a spread of 0.11 eV. By axis, it is first reached at 4.45 eV along a, 4.34 eV along b and 4.40 eV along c.", "Up to 11 eV, the mean ε₂, smoothed, has peaks of 1.0 at 4.6 eV, 4.7 at 7.5 eV, 4.9 at 8.7 eV and 3.8 at 10.4 eV.", "The remaining notes are on the crystal's structure and ground state.", "The magnetic order is undecided, since the lowest states are too close to rank with confidence.", "The gap depends on the order: in r²SCAN+U and on the same k-points, another state, with a net moment of 1.0 μB per formula unit, has a gap that is 0.14 eV narrower."]}, "run_times": {"this_property": ["HSE06 single point with band energies (20 atoms, 24 k-points, bands at 3 k-points, spin-polarised): 36 s on 16 vCPUs (Intel Xeon).", "r²SCAN+U single point with independent-particle optics, 2 runs (20 atoms, 144 k-points, spin-polarised): 46 s (1 k-point for the optics, 52 empty bands) and 11 min (80 empty bands) on 16 vCPUs.", "Together these used 3.4 vCPU-hours."]}}